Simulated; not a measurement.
{"formula": "Ti4SnC2As", "space_group": "P-6m2", "property": "electric field gradients and quadrupole couplings", "method": {"name": "r²SCAN", "program": "dft", "known_error": "In our tests on 74 crystals, 83 quadrupole couplings of various elements lay typically 10% from the measured ones, and within 25% four times in five, though small ones can be far off."}, "notes": ["The gradients are for atoms at rest. Vzz is the tensor's principal value of largest size. A coupling is the size of eQVzz/h, for the isotope's tabulated quadrupole moment Q (Stone, IAEA, INDC(NDS)-0833, 2021). A site's number counts its element's sites in the structure's order.", "Spin–orbit coupling is left out, which can move the gradients at and beside Sn. In our tests it moved some heavy elements' by next to nothing, and Bi's in Bi₂Se₃ by over half."], "caution": "Some of these results are doubtful; see the notes after them.", "values": {"sites": {"Ti1": {"Vzz_1e21_V_per_m2": 0.14, "asymmetry": 0.0, "isotope": "49Ti", "quadrupole_coupling_size_MHz": 0.81, "highest_NQR_line_MHz": 0.173}, "Ti2": {"Vzz_1e21_V_per_m2": 2.06, "asymmetry": 0.0, "isotope": "49Ti", "quadrupole_coupling_size_MHz": 12.3, "highest_NQR_line_MHz": 2.64}, "Sn": {"Vzz_1e21_V_per_m2": -31.0, "asymmetry": 0.0}, "C": {"Vzz_1e21_V_per_m2": 0.15, "asymmetry": 0.0}, "As": {"Vzz_1e21_V_per_m2": -9.33, "asymmetry": 0.0, "Vzz_axis": "along c", "isotope": "75As", "quadrupole_coupling_size_MHz": 70.2, "highest_NQR_line_MHz": 35.1}}}, "structure": {"cell": {"a": 3.189, "c": 12.791}, "sites": [["Ti", "2g", 0, 0, 0.3566], ["Ti", "2h", "1/3", "2/3", 0.1812], ["Sn", "1a", 0, 0, 0], ["C", "2i", "2/3", "1/3", 0.2668], ["As", "1d", "1/3", "2/3", 0.5]], "relaxed_in": "r²SCAN", "starting_structure": "a calculated one from the Open Quantum Materials Database"}, "ground_state": {"method": "r²SCAN", "program": "dft", "energy_above_hull_meV_per_atom": 20, "magnetic_order": "none"}, "notes_on_the_results": {"notes": ["By Löwdin's projections, As's p orbital along the axis of Vzz holds 1.37 electrons, and the two across it 1.22 each on average. These counts move charge from anions to cations, so they compare only between sites with like neighbours, and to about 0.03 electron. In our tests an imbalance of under 0.2 electron followed the gradient poorly.", "At Ti1, Ti2, Sn and C, a coarser mesh of k-points may change the gradient by up to a quarter, or by 0.04 × 10²¹ V/m² where it is small."]}, "run_times": {"this_property": ["r²SCAN single point with electric field gradients (8 atoms, 4,732 k-points): 16 s on 16 vCPUs (AMD EPYC).", "r²SCAN single point with electric field gradients (8 atoms, 2,000 k-points): 32 s on 4 vCPUs (AMD EPYC).", "r²SCAN single point (8 atoms, 1,024 k-points): 28 s on 4 vCPUs (AMD EPYC).", "Together these used 8.3 vCPU-minutes."]}}